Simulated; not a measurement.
{"formula": "CuIn5S8", "space_group": "F-43m", "property": "band gap under pressure", "method": {"name": "r²SCAN, from cells of slightly less and more volume with the shape and atoms relaxed, at 0 K", "program": "dft", "known_error": "In our tests of r²SCAN on nine mostly stiff crystals without moments, the gap's dE/d ln V was on average 1.0 eV from the measured one and its dE/dP 7 meV per GPa, though a soft crystal's error per GPa can be many times that."}, "notes": ["The remaining notes are on the crystal's structure and ground state.", "r²SCAN puts Cu's and Ag's filled d levels too high, so such a compound's gap is typically 0.6 to 1.1 eV too narrow, and can close."], "caution": "The crystal's structure or ground state is in some doubt; see the notes after the results.", "structure": {"cell": {"a": 10.729}, "sites": [["Cu", "4a", 0, 0, 0], ["In", "4c", 0.25, 0.25, 0.25], ["In", "16e", 0.6313, 0.6313, 0.6313], ["S", "16e", 0.3839, 0.3839, 0.3839], ["S", "16e", 0.8732, 0.8732, 0.8732]], "relaxed_in": "r²SCAN", "starting_structure": "a calculated one from the Materials Project"}, "values": {"gap_slope_with_pressure_meV_per_GPa": 76.8, "gap_slope_with_log_volume_eV": -5.88, "least_direct_gap_slope_with_log_volume_eV": -6.22, "hydrostatic_bulk_modulus_GPa": 76.5}, "measured": ["Measured on CuIn5S8 (spinel, Fd-3m): pressure slope of the gap 61 meV/GPa (298 K, indirect gap, optical absorption)."], "ground_state": {"method": "r²SCAN", "program": "dft", "energy_above_hull_meV_per_atom": 0, "band_gap_eV": 0.38, "magnetic_order": "none"}, "notes_on_the_results": {"notes": ["With 1% less and more volume (steps of 0.01 in ln V), and the shape and atoms relaxed, the pressure changes by +0.78 and −0.75 GPa, which is a bulk modulus of 76.5 GPa.", "The r²SCAN gap changes by +59 meV when squeezed and by −59 meV when stretched, so dE/d ln V is −5.88 eV and dE/dP is 76.8 meV per GPa.", "The least direct gap changes by +62 meV when squeezed and by −62 meV when stretched, so its dE/d ln V is −6.22 eV and its dE/dP is 81.2 meV per GPa.", "The remaining notes are on the crystal's structure and ground state.", "Learned potentials relaxed some other structures of this formula and put them higher, and DFT didn't calculate them, so one may still be lower."]}, "run_times": {"this_property": ["r²SCAN relaxation in a fixed cell, 3 runs (14 atoms, 5×5×5 k-mesh): from 22 s (3 steps) to 33 s (4 steps) on 4 vCPUs (AMD EPYC), summing to 84 s.", "r²SCAN single point with band energies, 3 runs (14 atoms, 4×4×4 k-mesh, bands at 9 k-points): 10 to 16 s each on 4 vCPUs (AMD EPYC), summing to 42 s.", "Together these used 8.4 vCPU-minutes."]}}